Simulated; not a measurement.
{"formula": "NaInTe2", "space_group": "I4/mcm", "property": "the gap, split-off energies, and Rashba and valley splittings of an insulator", "method": {"name": "a study of the band edges with spin–orbit coupling, starting from the crystal as relaxed in r²SCAN+rVV10", "program": "dft", "settings": {"functional": "r2SCAN"}, "run_in": "r²SCAN with spin–orbit coupling", "as_run": ["The DFT code calculated the crystal again in r²SCAN with spin–orbit coupling, self-consistently and with no atom moved."], "in_general": "The DFT code finds the band edges self-consistently with spin–orbit coupling, on the ground state's structure. A Rashba or other linear coefficient is half the slope at which the spins' branches part, from where time reversal joins them. In r²SCAN, split-off energies lie typically 5% under the measurements in Carrier and Wei (arXiv:cond-mat/0403409). One giant Rashba splitting matches Sakano's photoemission (arXiv:1205.3005). The gaps are too narrow. The DFT code gives the levels and spins. Our own scripts take their differences and slopes, and take the crystal field out of a split-off energy by Hopfield's model."}, "notes": ["The DFT code calculated the crystal again in r²SCAN with spin–orbit coupling, self-consistently and with no atom moved.", "The crystal has an inversion, which with time reversal keeps every level twofold, so no band's spins are split."], "values": {"band_gap_with_spin–orbit_coupling_in_r²SCAN_in_eV": 0.9, "split-off_energy_of_the_valence_edge_in_r²SCAN_in_eV": null, "spin_splitting_at_the_valence_edge_in_r²SCAN_in_meV": 0, "linear_coefficient_of_the_valence_edge's_spin_splitting_in_r²SCAN_in_eV_Å": 0, "share_of_Rashba's_pattern_in_the_valence_edge's_spins_in_r²SCAN_in_%": 0, "share_of_the_valence_edge's_spins_on_one_axis_in_r²SCAN_in_%": null, "overall_share_of_the_valence_edge's_spins_on_one_axis_in_r²SCAN_in_%": null, "split-off_energy_of_the_conduction_edge_in_r²SCAN_in_eV": null, "spin_splitting_at_the_conduction_edge_in_r²SCAN_in_meV": 0, "linear_coefficient_of_the_conduction_edge's_spin_splitting_in_r²SCAN_in_eV_Å": 0, "share_of_Rashba's_pattern_in_the_conduction_edge's_spins_in_r²SCAN_in_%": 0, "share_of_the_conduction_edge's_spins_on_one_axis_in_r²SCAN_in_%": null, "overall_share_of_the_conduction_edge's_spins_on_one_axis_in_r²SCAN_in_%": null, "valley_splitting_of_the_valence_edge_in_r²SCAN_in_meV": 0}, "structure": {"cell": {"a": 8.279, "c": 7.198}, "sites": [["Na", "4a", 0, 0, 0.25], ["In", "4b", 0, 0.5, 0.25], ["Te", "8h", 0.1855, 0.6855, 0]], "relaxed_in": "r²SCAN+rVV10", "starting_structure": "a measured one from the Crystallography Open Database"}, "notes_on_the_results": {"notes": ["Band gap with the coupling: 0.90 eV, indirect, from a point near k = (0.19, 0.19, 0) to the zone-boundary point k = (1, 0, 0), against 0.97 eV without it. Here k is in the reciprocal axes of the conventional cell.", "Without the coupling, neither edge is a threefold level that lies clear of the other bands, so no split-off energy is given."]}, "run_times": {"this_calculation": ["r²SCAN single point, 2 runs (8 atoms): 9 s (45 k-points) and 10 s (192 k-points) on 4 vCPUs.", "r²SCAN single point with band energies, 2 runs (8 atoms, 5×5×5 k-mesh): 8 s (bands at 16 k-points) and 16 s (bands at 59 k-points) on 4 vCPUs (Intel Xeon).", "r²SCAN+SOC single point with band energies (8 atoms, 4×4×4 k-mesh, with a search for the band edges over many further k-points): 7 s on 16 vCPUs (AMD EPYC).", "Together these used 4.7 vCPU-minutes."]}}